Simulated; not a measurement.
{"formula": "Nd3Ti3O8Se2", "space_group": "P2_1/m", "property": "magnetic ground state among collinear orders", "method": {"name": "r²SCAN+U (U = 1.4 eV on Ti)", "program": "our DFT code", "known_error": "On oxides and halides with a U in our tests, it told rightly whether a magnet has a net moment or is an antiferromagnet in 158 of 184, missed measured ordered moments by 0.3 μB on average, and gave an order to 10 of 11 that really have none. Its competing phases and elements may have used any of our builds. Put on one zero, their energies agreed within 0.13 meV per atom in nine of ten, but about one magnetic run in fifty ended in another state."}, "notes": ["The moments are spins alone, and a site's is that within a sphere whose radius is about 0.4 of its atom's shortest bond.", "A label such as Ti1 counts that element's sites, in the structure's order.", "Nd is calculated as trivalent, with its 4f electrons held in the core, so their moment and levels are left out. Its PAW file is pslibrary's, regenerated with an added f projector that was set by agreement with VASP.", "A U can give moments to a compound with one d electron that really has none, as it does the metal SrVO₃, and VO₂, whose ions really pair."], "caution": "Some of these results are doubtful; see the notes after them.", "values": {"magnetic_order_without_4f_moments": "antiferromagnetic", "kind_of_order_is_decided_in_this_method": true, "net_moment_without_4f_moments_μB_per_formula_unit": 0.0, "site_moments_without_4f_moments_μB": {"Ti1": [0.62, -0.62]}, "list_of_orders": [{"order": "the ground state's order (spins opposed in half of the Ti1–Ti1 pairs at 3.13 Å, all at 3.93 Å, all at 9.85 Å and half at 11.53 Å)", "energy_meV_per_magnetic_atom": -25}, {"order": "spins opposed in half of the Ti1–Ti1 pairs at 3.13 Å, all at 3.93 Å, none at 9.85 Å and half at 11.53 Å", "energy_meV_per_magnetic_atom": -25}, {"order": "spins opposed in all of the Ti1–Ti1 pairs at 3.13 Å, none at 3.93 Å, none at 9.85 Å and all at 11.53 Å", "energy_meV_per_magnetic_atom": -10.3}, {"order": "spins opposed in all of the Ti1–Ti1 pairs at 3.13 Å, none at 3.93 Å, none at 9.85 Å and none at 11.53 Å", "energy_meV_per_magnetic_atom": -10.3}, {"order": "parallel spins", "energy_meV_per_magnetic_atom": 0}]}, "structure": {"cell": {"a": 9.844, "b": 3.933, "c": 13.678, "beta": 111.51}, "sites": [["Nd", "2e", 0.1112, 0.25, 0.1627], ["Nd", "2e", 0.1815, 0.25, 0.5904], ["Nd", "2e", 0.3292, 0.25, 0.9166], ["Ti", "2e", 0.451, 0.25, 0.4046], ["Ti", "2e", 0.5484, 0.25, 0.2291], ["Ti", "2e", 0.7859, 0.25, 0.5996], ["O", "2e", 0.2503, 0.25, 0.4246], ["O", "2e", 0.3764, 0.25, 0.2487], ["O", "2e", 0.4049, 0.25, 0.7656], ["O", "2e", 0.5272, 0.25, 0.0844], ["O", "2e", 0.5716, 0.25, 0.5655], ["O", "2e", 0.6423, 0.25, 0.3838], ["O", "2e", 0.859, 0.25, 0.7402], ["O", "2e", 0.9152, 0.25, 0.5303], ["Se", "2e", 0.8201, 0.25, 0.9811], ["Se", "2e", 0.8652, 0.25, 0.2531]], "relaxed_in": "r²SCAN+U (U = 1.4 eV on Ti)", "starting_structure": "a calculated one from the Materials Project"}, "ground_state": {"method": "r²SCAN+U", "program": "our DFT code", "energy_above_hull_meV_per_atom": 0}, "notes_on_the_results": {"notes": ["By their coarse meshes of k-points, the list's energies can be several meV off.", "Spins are opposed in half of the Ti1–Ti1 pairs at 3.12 Å and in all at 3.93 Å. The spins form (1 1 −1) layers 1.5 to 2.1 Å apart, two up and two down. The pairs that O bridges at over 140° are Ti–O–Ti at 3.93 Å (150°), all opposed.", "This is the lowest state found from 11 collinear starts. The list's distances and energies, per magnetic atom, are from rougher runs with fewer k-points, on the structure relaxed from parallel spins. With the two compared states relaxed and with the full k-points, this state lies 27 meV per magnetic atom below parallel spins. The list leaves out further states, from −10.3 up. The atoms that count as magnetic here are 1/3 of the Ti.", "The electrons with a U may settle in several states, and this is the lowest that a search found in this cell."]}}